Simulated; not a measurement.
{"formula": "K2TeF6", "space_group": "P4_2/mnm", "property": "effective masses", "method": {"name": "r²SCAN without spin–orbit coupling or phonons, as the bare bands' conductivity masses, averaged over each edge's carriers at 300 K", "program": "The DFT code and BoltzTraP2 26.3.1"}, "notes": ["A carrier's mass is the harmonic mean over directions.", "The distance to the next band is the least at one k-point, among the states within 0.1 eV of the edge.", "Spin–orbit coupling on its heavy atoms can change the masses markedly.", "Coordinates of k are in the reciprocal axes of the conventional cell.", "The remaining notes are on the crystal's structure and ground state.", "The gap of a halide in r²SCAN is typically 25 to 35% too narrow, by our tests.", "With spin–orbit coupling a gap in r²SCAN is usually too narrow, so it needn't be nearer the real one than the gap without."], "caution": "Some of these results are doubtful; see the notes after them.", "values": {"electron_mass_mₑ": 6.0, "electron_masses_by_direction_mₑ": {"in the ab plane": 4.2, "along c": 37}, "electron_density_of_states_mass_mₑ": 12, "effective_density_of_conduction_states_at_300_K_per_cm3": 1.1e+21, "conduction_bottom_at": "R", "distance_to_the_next_conduction_band_eV": 0.0, "hole_mass_mₑ": 12, "hole_masses_by_direction_mₑ": {"in the ab plane": 10, "along c": 24}, "hole_density_of_states_mass_mₑ": 20, "effective_density_of_valence_states_at_300_K_per_cm3": 2.2e+21, "valence_top_at": "near k = (0.41, 0, 0)", "distance_to_the_next_valence_band_eV": 0.0}, "structure": {"cell": {"a": 5.614, "c": 11.495}, "sites": [["K", "4e", 0, 0, 0.3361], ["Te", "2a", 0, 0, 0], ["F", "4f", 0.2624, 0.2624, 0], ["F", "8j", 0.3242, 0.3242, 0.3651]], "relaxed_in": "r²SCAN", "starting_structure": "a calculated one from the Open Quantum Materials Database"}, "ground_state": {"method": "r²SCAN", "program": "dft", "energy_above_hull_meV_per_atom": 76, "magnetic_order": "none"}, "notes_on_the_results": {"notes": ["Two bands meet at the conduction bottom, to within 5 meV.", "The valence band comes within 0.02 eV of its top at R too.", "The remaining notes are on the crystal's structure and ground state.", "The crystal lies 76 meV per atom above another structure of this formula, one built by analogy with a form of K₂GeF₆, in space group P31c."], "on_the_method": {"known_error": "We have no test on bands as narrow as its electrons' and holes', whose masses depend strongly on the functional, and whose real carriers often hop as small polarons."}}, "run_times": {"this_property": ["r²SCAN single point with band energies (18 atoms, 32 k-points, bands at 26 k-points): 21 s on 4 vCPUs (Intel Xeon).", "r²SCAN single point with band energies, 4 runs (18 atoms, 32 k-points): from 17 s (bands at 100 k-points) to 28 s (bands at 320 k-points) on 16 vCPUs (Intel Xeon), summing to 84 s.", "BoltzTraP2, band interpolation and Boltzmann transport (18 atoms, 5 bands, 220 irreducible k-points): 3 s on 4 vCPUs (AMD EPYC).", "Together these used 24 vCPU-minutes."]}}